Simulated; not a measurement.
{"material": "amorphous Ga₃₀Ge₁₀Te₄₄Se₁₆", "nominal_atomic_percent": {"Ga": 30.0, "Ge": 10.0, "Se": 16.0, "Te": 44.0}, "how_its_cells_were_made": "A learned potential (a NEP) cooled 6 melts of about 100 atoms (starting temperature 1200 K) at 0.7 K/ps, under 0.3 GPa, and another, PET-MAD, annealed them. VASP, in r²SCAN+rVV10 without spin, then relaxed each glass's atoms and volume at 0 K. The melts were cooled under a load, which was chosen to bring six trial glasses near their measured densities. So fast a quench leaves more disorder than a real glass has, and the composition may really crystallise or unmix.", "cells": 6, "density": {"method": "The volume that VASP's r²SCAN+rVV10 gave after the learned potential's quench.", "known_error": "It was about 4% under the measured density in 32 chalcogenide glasses and films.", "g_per_cm3": 5.2}, "thermal_conductivity": {"method": "Calculated by the harmonic theory of Allen and Feldman, in r²SCAN+rVV10 without spin, by our plane-wave PAW DFT code. That relaxed each cell's atoms again at its volume, to 0.003 eV/Å, and found its force constants by perturbation theory, at 420 eV and Γ. They were interpolated to 4×4×4 wavevectors, with the long-ranged forces of the Born charges. Those forces are left out in cell 2, where the filled and empty levels at that k-point, which may be a defect's, lie within 0.5 eV, and the levels there are smeared by 0.05 eV. A mode's diffusivity sums its couplings to the others by the heat flux, and we gave that sum's delta function a Gaussian's standard deviation of 0.37 to 0.39 meV, which is four spacings of the lower half of the modes. The modes have Bose–Einstein statistics, and the structure is frozen at every temperature. Anharmonicity, the long free paths of sound waves, any electrons' heat and a film's interfaces are left out.", "known_error": "It usually reads low, and it failed its check on changes. For about 35 chalcogenide glasses and films at room temperature, it gave a median of about 0.75 of the measured value, and 0.6 to 1.15 for eight in ten. Most bulk selenides read about 0.7, as did Ge₂Sb₂Te₅, the best-measured film, while one laboratory's films and two Te-rich glasses mostly read high. It followed the changes among bulk Ge–Ga–Se glasses, but among like tellurides it did worse than assuming none. Other temperatures are unchecked, and many such glasses soften or crystallise below 600 K.", "numerical_tests": "In tests on about ten chalcogenide cells, another k-point moved the value at 300 K by up to 4%, and the recommended 500 eV by about 1% at most. Leaving out the Born charges' forces lowered it by 2 to 6%. VASP's force constants, with our own sum, gave 7% more in one cell. Twice the atoms moved GeSe₂'s by −1 ± 3%.", "at_300_k_w_per_m_k": 0.163, "its_standard_error_over_the_cells": 0.004, "by_cell_at_300_k_w_per_m_k": {"1": 0.158, "2": 0.156, "3": 0.178, "4": 0.168, "5": 0.156, "6": 0.159}, "thermal_diffusivity_at_300_k_mm2_per_s": 0.127, "by_temperature_w_per_m_k": {"100 K": 0.148, "150 K": 0.156, "200 K": 0.16, "250 K": 0.162, "300 K": 0.163, "400 K": 0.164, "500 K": 0.164, "600 K": 0.165}}, "minimum_thermal_conductivity": {"method": "Cahill and Pohl's formula, for comparison, with the speeds of sound from Voigt's averages of VASP's r²SCAN+rVV10 elastic constants. For those a learned potential proposed how the ions follow a strain.", "known_error": "It reads high. For about 35 chalcogenides, the value at 300 K was a median 1.3 times the measured one, and 1.1 to 2.1 for eight in ten. Such cells' Young's moduli average about 14% under the measured ones, so the speeds are probably a little low.", "longitudinal_and_transverse_speeds_km_per_s": [2.65, 1.48], "at_300_k_w_per_m_k": 0.31, "at_high_temperature_w_per_m_k": 0.32}, "thermodynamics": {"method": "Our harmonic sums over the same r²SCAN+rVV10 modes of our DFT code, at constant volume.", "known_error": "They weren't checked against measurements. They leave out anharmonicity, expansion, the glass transition and the configurational entropy.", "heat_capacity_j_per_g_k": {"100 K": 0.191, "150 K": 0.222, "200 K": 0.236, "250 K": 0.243, "300 K": 0.247, "400 K": 0.251, "500 K": 0.254, "600 K": 0.255}, "vibrational_entropy_at_300_k_j_per_k_and_mole_of_atoms": 42.7, "zero_point_energy_mev_per_atom": 23.7}, "vibrations": {"method": "Our sums over the same harmonic r²SCAN+rVV10 modes and Allen–Feldman diffusivities of our DFT code, with the cells pooled. A participation ratio is 1 where all atoms share a mode's energy equally.", "known_error": "They weren't checked against measurements. In four cells of various glasses, VASP's wavenumbers agreed within about 5 cm⁻¹ (root mean square). So small a cell describes the lowest band poorly, and overstates a localised mode's participation ratio.", "columns": ["per cent of the modes", "their mean diffusivity in mm²/s", "per cent of the conductivity at 300 K", "their mean participation ratio at Γ", "per cent of the infrared intensity at Γ, by the Born charges of cells 1, 3, 4, 5 and 6"], "by_wavenumber_per_cm": {"0 to 20": [1.2, 0.805, 8.2, 0.24, 0.3], "20 to 40": [7.9, 0.335, 21.7, 0.41, 1.5], "40 to 60": [13.0, 0.228, 24.2, 0.46, 2.7], "60 to 80": [13.8, 0.176, 19.7, 0.49, 3.8], "80 to 100": [9.6, 0.126, 9.8, 0.45, 4.1], "100 to 120": [5.8, 0.073, 3.4, 0.28, 4.9], "120 to 140": [6.8, 0.046, 2.5, 0.23, 6.1], "140 to 160": [6.7, 0.034, 1.8, 0.21, 7.3], "160 to 180": [6.7, 0.03, 1.6, 0.16, 11.8], "180 to 200": [7.2, 0.036, 2.0, 0.18, 15.1], "200 to 220": [7.0, 0.041, 2.2, 0.19, 15.4], "220 to 240": [6.9, 0.035, 1.8, 0.14, 12.5], "240 to 260": [4.4, 0.028, 0.9, 0.11, 9.0], "260 to 280": [2.2, 0.008, 0.1, 0.04, 4.4], "280 to 300": [0.6, 0.002, 0.0, 0.03, 1.0], "300 to 320": [0.1, 0.0, 0.0, 0.02, 0.1]}}, "dielectric_response": {"method": "Perturbation theory in r²SCAN+rVV10 by our DFT code, on one shifted k-point, with the ions' part from the harmonic modes at Γ. One soft mode can dominate that part in a cell, so these are medians over cells 1, 3, 4, 5 and 6.", "known_error": "These weren't checked against measurements, and defect levels in a quenched cell's gap can inflate them. In 99 chalcogenide cells the electronic constant was a median 6% above that of a method in VASP, and the static one 9%. In cells 1, 3, 4, 5 and 6, the program warned that the k-points may be too few for this response.", "electronic_dielectric_constant": 10.3, "static_dielectric_constant": 16.8, "mean_born_charges_e": {"Ga": 2.47, "Ge": 2.03, "Se": -2.0, "Te": -1.39}}, "run_times": ["r²SCAN+rVV10 relaxation, perturbation theory with a field and Allen–Feldman sums in our DFT code, 5 runs (100 atoms): 2,392 to 4,019 s each on 16 vCPUs (AMD EPYC).", "r²SCAN+rVV10 relaxation, perturbation theory and Allen–Feldman sums in our DFT code (100 atoms): 3,473 s on 16 vCPUs (AMD EPYC)."]}